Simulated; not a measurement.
{"formula": "C12H18Cl2N2O2", "space_group": "P-1", "property": "electric field gradients and quadrupole couplings", "method": {"name": "r²SCAN+rVV10", "program": "dft", "known_error": "In our tests on 74 crystals, 83 quadrupole couplings of various elements lay typically 10% from the measured ones, and within 25% four times in five, though small ones can be far off."}, "notes": ["The gradients are for atoms at rest. Vzz is the tensor's principal value of largest size. A coupling is the size of eQVzz/h, for the isotope's tabulated quadrupole moment Q (Stone, IAEA, INDC(NDS)-0833, 2021). A site's number counts its element's sites in the structure's order.", "Our tests had no ²H, and no ¹⁴N in a molecule. Where water or a CH₃, NH₃ or NH₄ group turns, a measured coupling is an average, and can be far smaller.", "The remaining notes are on the crystal's structure and ground state.", "In a crystal of molecules, the gap in r²SCAN+rVV10 was typically 35 to 45% narrower than by G₀W₀ in our tests."], "caution": "Some of these results are doubtful; see the notes after them.", "values": {"sites": {"C1": {"Vzz_1e21_V_per_m2": 3.43, "asymmetry": 0.31}, "C2": {"Vzz_1e21_V_per_m2": 3.56, "asymmetry": 0.28}, "C3": {"Vzz_1e21_V_per_m2": 3.17, "asymmetry": 0.23}, "C4": {"Vzz_1e21_V_per_m2": 3.4, "asymmetry": 0.36}, "C5": {"Vzz_1e21_V_per_m2": -3.49, "asymmetry": 0.62}, "C6": {"Vzz_1e21_V_per_m2": 3.25, "asymmetry": 0.24}, "C7": {"Vzz_1e21_V_per_m2": -3.67, "asymmetry": 0.72}, "C8": {"Vzz_1e21_V_per_m2": 3.32, "asymmetry": 0.31}, "C9": {"Vzz_1e21_V_per_m2": -3.42, "asymmetry": 0.61}, "C10": {"Vzz_1e21_V_per_m2": -3.66, "asymmetry": 0.6}, "C11": {"Vzz_1e21_V_per_m2": 4.28, "asymmetry": 0.11}, "C12": {"Vzz_1e21_V_per_m2": 4.18, "asymmetry": 0.06}, "H1": {"Vzz_1e21_V_per_m2": 2.66, "asymmetry": 0.08, "isotope": "2H", "quadrupole_coupling_size_MHz": 0.184, "highest_NQR_line_MHz": 0.142}, "H2": {"Vzz_1e21_V_per_m2": 2.57, "asymmetry": 0.09, "isotope": "2H", "quadrupole_coupling_size_MHz": 0.177, "highest_NQR_line_MHz": 0.137}, "H3": {"Vzz_1e21_V_per_m2": 2.59, "asymmetry": 0.1, "isotope": "2H", "quadrupole_coupling_size_MHz": 0.179, "highest_NQR_line_MHz": 0.139}, "H4": {"Vzz_1e21_V_per_m2": 2.56, "asymmetry": 0.11, "isotope": "2H", "quadrupole_coupling_size_MHz": 0.177, "highest_NQR_line_MHz": 0.137}, "H5": {"Vzz_1e21_V_per_m2": 2.67, "asymmetry": 0.08, "isotope": "2H", "quadrupole_coupling_size_MHz": 0.185, "highest_NQR_line_MHz": 0.142}, "H6": {"Vzz_1e21_V_per_m2": 2.62, "asymmetry": 0.09, "isotope": "2H", "quadrupole_coupling_size_MHz": 0.181, "highest_NQR_line_MHz": 0.14}, "H7": {"Vzz_1e21_V_per_m2": 2.7, "asymmetry": 0.06, "isotope": "2H", "quadrupole_coupling_size_MHz": 0.187, "highest_NQR_line_MHz": 0.143}, "H8": {"Vzz_1e21_V_per_m2": 2.69, "asymmetry": 0.05, "isotope": "2H", "quadrupole_coupling_size_MHz": 0.186, "highest_NQR_line_MHz": 0.142}, "H9": {"Vzz_1e21_V_per_m2": 2.62, "asymmetry": 0.1, "isotope": "2H", "quadrupole_coupling_size_MHz": 0.181, "highest_NQR_line_MHz": 0.14}, "H10": {"Vzz_1e21_V_per_m2": 2.65, "asymmetry": 0.1, "isotope": "2H", "quadrupole_coupling_size_MHz": 0.183, "highest_NQR_line_MHz": 0.142}, "H11": {"Vzz_1e21_V_per_m2": 2.53, "asymmetry": 0.11, "isotope": "2H", "quadrupole_coupling_size_MHz": 0.175, "highest_NQR_line_MHz": 0.136}, "H12": {"Vzz_1e21_V_per_m2": 3.68, "asymmetry": 0.12, "isotope": "2H", "quadrupole_coupling_size_MHz": 0.254, "highest_NQR_line_MHz": 0.198}, "H13": {"Vzz_1e21_V_per_m2": 2.72, "asymmetry": 0.11, "isotope": "2H", "quadrupole_coupling_size_MHz": 0.188, "highest_NQR_line_MHz": 0.146}, "H14": {"Vzz_1e21_V_per_m2": 3.45, "asymmetry": 0.13, "isotope": "2H", "quadrupole_coupling_size_MHz": 0.238, "highest_NQR_line_MHz": 0.186}, "H15": {"Vzz_1e21_V_per_m2": 2.75, "asymmetry": 0.11, "isotope": "2H", "quadrupole_coupling_size_MHz": 0.19, "highest_NQR_line_MHz": 0.148}, "H16": {"Vzz_1e21_V_per_m2": 3.86, "asymmetry": 0.12, "isotope": "2H", "quadrupole_coupling_size_MHz": 0.267, "highest_NQR_line_MHz": 0.208}, "H17": {"Vzz_1e21_V_per_m2": 2.69, "asymmetry": 0.11, "isotope": "2H", "quadrupole_coupling_size_MHz": 0.186, "highest_NQR_line_MHz": 0.144}, "H18": {"Vzz_1e21_V_per_m2": 3.54, "asymmetry": 0.14, "isotope": "2H", "quadrupole_coupling_size_MHz": 0.245, "highest_NQR_line_MHz": 0.192}, "O1": {"Vzz_1e21_V_per_m2": -13.6, "asymmetry": 0.81, "isotope": "17O", "quadrupole_coupling_size_MHz": 8.41, "highest_NQR_line_MHz": 2.3}, "O2": {"Vzz_1e21_V_per_m2": -14.3, "asymmetry": 0.81, "isotope": "17O", "quadrupole_coupling_size_MHz": 8.84, "highest_NQR_line_MHz": 2.41}, "N1": {"Vzz_1e21_V_per_m2": -1.8, "asymmetry": 0.11, "isotope": "14N", "quadrupole_coupling_size_MHz": 0.891, "highest_NQR_line_MHz": 0.694}, "N2": {"Vzz_1e21_V_per_m2": -1.77, "asymmetry": 0.14, "isotope": "14N", "quadrupole_coupling_size_MHz": 0.875, "highest_NQR_line_MHz": 0.687}, "Cl1": {"Vzz_1e21_V_per_m2": 2.37, "asymmetry": 0.63, "Vzz_axis": "towards a neighbouring H", "isotope": "35Cl", "quadrupole_coupling_size_MHz": 4.69, "highest_NQR_line_MHz": 2.49}, "Cl2": {"Vzz_1e21_V_per_m2": -1.74, "asymmetry": 0.67, "Vzz_axis": "at 78° to the line to its nearest atom, an H", "isotope": "35Cl", "quadrupole_coupling_size_MHz": 3.43, "highest_NQR_line_MHz": 1.84}}}, "structure": {"cell": {"a": 6.824, "b": 9.659, "c": 10.985, "alpha": 107.18, "beta": 98.19, "gamma": 93.63}, "sites": [["C", "2i", 0.0114, 0.2235, 0.2991], ["C", "2i", 0.0214, 0.0802, 0.3016], ["C", "2i", 0.0575, 0.1873, 0.8082], ["C", "2i", 0.0779, 0.0444, 0.808], ["C", "2i", 0.1074, 0.3378, 0.4023], ["C", "2i", 0.1334, 0.0599, 0.4109], ["C", "2i", 0.1388, 0.3024, 0.9153], ["C", "2i", 0.1927, 0.024, 0.9165], ["C", "2i", 0.2236, 0.1781, 0.5124], ["C", "2i", 0.2734, 0.1428, 0.0206], ["C", "2i", 0.2952, 0.4381, 0.6206], ["C", "2i", 0.3105, 0.4031, 0.1354], ["H", "2i", 0.0271, 0.7868, 0.2719], ["H", "2i", 0.0718, 0.7506, 0.7817], ["H", "2i", 0.1089, 0.451, 0.4046], ["H", "2i", 0.1263, 0.4158, 0.922], ["H", "2i", 0.1538, 0.9526, 0.4197], ["H", "2i", 0.2205, 0.9168, 0.9227], ["H", "2i", 0.1791, 0.4458, 0.1726], ["H", "2i", 0.1957, 0.4536, 0.6919], ["H", "2i", 0.3091, 0.1685, 0.6001], ["H", "2i", 0.3128, 0.5355, 0.5908], ["H", "2i", 0.3625, 0.1351, 0.1079], ["H", "2i", 0.3788, 0.7923, 0.2884], ["H", "2i", 0.3947, 0.4867, 0.1097], ["H", "2i", 0.3913, 0.7849, 0.1466], ["H", "2i", 0.4028, 0.365, 0.2051], ["H", "2i", 0.4072, 0.8179, 0.6259], ["H", "2i", 0.4389, 0.4128, 0.66], ["H", "2i", 0.5022, 0.9662, 0.7245], ["O", "2i", 0.4541, 0.8351, 0.2366], ["O", "2i", 0.4779, 0.8621, 0.7139], ["N", "2i", 0.2093, 0.3145, 0.5071], ["N", "2i", 0.2425, 0.2788, 0.0192], ["Cl", "2i", 0.2471, 0.6694, 0.9531], ["Cl", "2i", 0.2521, 0.7025, 0.4244]], "relaxed_in": "r²SCAN+rVV10", "starting_structure": "a measured one from the Crystallography Open Database"}, "ground_state": {"method": "r²SCAN+rVV10", "program": "dft", "energy_above_hull_meV_per_atom": 176, "magnetic_order": "none"}, "notes_on_the_results": {"notes": ["By Löwdin's projections, Cl1's p orbital along the axis of Vzz holds 1.87 electrons, and the two across it 1.92 each on average; Cl2's p orbital along the axis of Vzz holds 1.93 electrons, and the two across it 1.89 each on average. These counts move charge from anions to cations, so they compare only between sites with like neighbours, and to about 0.03 electron. In our tests an imbalance of under 0.2 electron followed the gradient poorly.", "Where the asymmetry is near 1, Vzz's sign and axis say little.", "The remaining notes are on the crystal's structure and ground state.", "Its volume ends 5% smaller than in the measured structure from which it began. The calculation leaves out thermal and zero-point expansion."]}, "run_times": {"this_property": ["r²SCAN+rVV10 single point with electric field gradients (72 atoms, 60 k-points): 42 s on 16 vCPUs (Intel Xeon).", "r²SCAN+rVV10 single point (72 atoms, 60 k-points): 56 s on 16 vCPUs (Intel Xeon).", "Together these used 26 vCPU-minutes."]}}